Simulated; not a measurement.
{"formula": "Fe4Pt5", "space_group": "I4/mmm", "property": "magnetic moments under pressure", "method": {"name": "r²SCAN, from cells of slightly less and more volume with the shape and atoms relaxed, at 0 K", "program": "dft", "known_error": "In our tests of r²SCAN on three strongly magnetic metals, the net moment's fall with pressure was within 12% of the measured one in two of them, but three times too small in YFe₂, and in 29 crystals whose d ln m/d ln V was 1 or more, another meta-GGA found no magnetic order in half, and typically differed by a factor of two in the rest."}, "notes": ["The values leave out spin–orbit coupling.", "The remaining notes are on the crystal's structure and ground state.", "r²SCAN puts the magnetic metals Cr, Fe and Co too low in energy beside many of their compounds, so one that has been made can seem unstable, most of all where that element is among its competing phases.", "r²SCAN can give a metal moments that are too large, or that the real one lacks, and can choose the wrong order."], "caution": "Some of these results are doubtful; see the notes after them.", "values": {"log_moment_slope_with_log_volume": 0.62, "hydrostatic_bulk_modulus_GPa": 210}, "structure": {"cell": {"a": 8.023, "c": 3.973}, "sites": [["Fe", "8i", 0.3349, 0, 0], ["Pt", "2a", 0, 0, 0], ["Pt", "8h", 0.3295, 0.3295, 0]], "relaxed_in": "r²SCAN", "starting_structure": "a calculated one from the Alexandria database"}, "ground_state": {"method": "r²SCAN", "program": "dft", "energy_above_hull_meV_per_atom": 82, "magnetic_order": "ferromagnetic", "kind_of_order_is_decided_in_this_method": false}, "notes_on_the_results": {"notes": ["With 2% less and more volume (steps of 0.02 in ln V), and the shape and atoms relaxed, in the same magnetic order, the pressure changes by +4.38 and −4.01 GPa, which is a bulk modulus of 210 GPa. Each 1% of volume changes a by 0.27% and c by 0.45%.", "The integral of the spin density's size, which is 1.79 μB per atom, changes by −1.29% when squeezed and by +1.19% when stretched, so d ln m/d ln V is 0.62. The net moment changes by −0.198 and +0.171 μB per formula unit.", "Its elastic constants didn't settle whether the structure is mechanically stable, and these results are for it with its symmetry kept.", "The remaining notes are on the crystal's structure and ground state.", "The magnetic order is undecided, since the lowest states are too close to rank with confidence."]}, "run_times": {"this_property": ["r²SCAN relaxation in a fixed cell, 7 runs (9 atoms, 648 k-points, spin-polarised): from 12 s (1 step) to 23 s (3 steps) on 16 vCPUs (AMD EPYC), summing to 2.1 min."]}}